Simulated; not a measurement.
{"formula": "ScGaO3", "space_group": "P6_3cm", "property": "Seebeck coefficient against doping and temperature", "of": {"carriers": "electrons"}, "method": {"name": "Boltzmann equation at a constant relaxation time, on HSE06's bands with spin–orbit coupling, as our own script fitted them to its levels and r²SCAN's", "program": "The DFT code and BoltzTraP2 26.3.1", "known_error": "In our only tests with gaps over 1 eV in r²SCAN, on three oxides and TiCoSb, whose gaps reach 2.2 eV, it fell short of all 14 measured coefficients, typically by a third. Our checks add no k-points between the lines that a note describes, so a value can occasionally be off by several times what they show, above all where many bands cross near an edge, as in a supercell."}, "notes": ["Each mass is that of one parabolic band with as many electrons and the same conductivity or Seebeck coefficient.", "The values without an axis are for grains of all orientations side by side.", "While one sign of carrier conducts, the coefficient depends on how the relaxation time changes with energy, and not on its length. The second set of values has scattering in proportion to the density of states, which in doped crystals missed measurements by more, nearly always falling short, and sometimes had the wrong sign.", "The highest power factor is sought among the dopings of 10¹⁷ to 10²¹ per cm³ that give the coefficient the carriers' own sign, and leave the Fermi level within 0.5 eV of the gap.", "Doping only moves the Fermi level in the static crystal's bands, which is crude at 10²¹ per cm³. Phonon drag and polarons are left out, and whether the crystal can be so doped or so heated isn't calculated.", "The remaining notes are on the crystal's structure and ground state.", "The gap in r²SCAN is typically 20 to 30% too narrow, by our tests."], "structure": {"cell": {"a": 5.719, "c": 11.507}, "sites": [["Sc", "2a", 0, 0, 0], ["Sc", "4b", "1/3", "2/3", 0.0386], ["Ga", "6c", 0.3339, 0, 0.2731], ["O", "2a", 0, 0, 0.2988], ["O", "4b", "1/3", "2/3", 0.2519], ["O", "6c", 0.306, 0, 0.106], ["O", "6c", 0.3611, 0, 0.438]], "relaxed_in": "r²SCAN", "starting_structure": "a calculated one from the Materials Project"}, "values": {"net_doping_per_cm3": [1e+18, 1e+19, 1e+20, 1e+21], "seebeck_coefficient_microvolt_per_K": {"300 K": [-386, -197, -62, null], "600 K": [-478, -283, -114, null], "900 K": [-532, -336, -155, null]}, "seebeck_coefficient_with_scattering_by_density_of_states_microvolt_per_K": {"300 K": [-339, -155, -39, null], "600 K": [-428, -235, -77, null], "900 K": [-480, -285, -110, null]}, "seebeck_coefficient_by_axis_microvolt_per_K": {"a": {"300 K": [-386, -197, -63, null], "600 K": [-478, -284, -115, null], "900 K": [-534, -337, -156, null]}, "c": {"300 K": [null, null, -61, null], "600 K": [-477, -282, -112, null], "900 K": [-530, -333, -151, null]}}, "conductivity_over_relaxation_time_1e18_per_ohm_m_s": {"300 K": [0.063, 0.63, 5.9, null], "600 K": [0.061, 0.6, 5.8, null], "900 K": [0.059, 0.58, 5.6, null]}, "conductivity_over_relaxation_time_by_axis_1e18_per_ohm_m_s": {"a": {"300 K": [0.066, 0.66, 6.2, null], "600 K": [0.064, 0.63, 6.1, null], "900 K": [0.062, 0.61, 6.0, null]}, "c": {"300 K": [null, null, 5.3, null], "600 K": [0.055, 0.54, 5.1, null], "900 K": [0.052, 0.52, 5.0, null]}}, "fermi_level_above_the_conduction_band_bottom_eV": {"300 K": [-0.05, 0.02, 0.17, null], "600 K": [-0.16, -0.03, 0.16, null], "900 K": [-0.29, -0.1, 0.13, null]}, "conductivity_mass_in_electron_masses": {"300 K": [0.45, 0.45, 0.48, null], "600 K": [0.46, 0.47, 0.49, null], "900 K": [0.48, 0.48, 0.5, null]}, "seebeck_mass_in_electron_masses": {"300 K": [0.43, 0.44, 0.45, null], "600 K": [0.44, 0.45, 0.46, null], "900 K": [0.45, 0.45, 0.46, null]}, "highest_power_factor_over_relaxation_time_1e10_W_per_m_K2_s": {"300 K": 2.7, "600 K": null, "900 K": 14}, "doping_at_that_power_factor_per_cm3": {"300 K": 3e+19, "600 K": null, "900 K": 1e+20}, "seebeck_coefficient_at_that_power_factor_microvolt_per_K": {"300 K": -128, "600 K": null, "900 K": -137}, "gap_of_these_bands_eV": 4.99}, "ground_state": {"method": "r²SCAN", "program": "dft", "energy_above_hull_meV_per_atom": 0, "magnetic_order": "none"}, "notes_on_the_results": {"notes": ["The bands are r²SCAN's, corrected by a fit to HSE06's own levels at 36 k-points. Near the edges the fit misses a point that is left out of it by about 3 meV, on average.", "The bands have a gap of 4.99 eV, against a gap of 3.93 eV in r²SCAN with spin–orbit coupling.", "Within 0.3 eV of their bottom, the conduction bands have minima at Γ (one valley).", "The sums count the calculated bands' states within 1.2 eV of the band edges, with BoltzTraP2's limit on the Fermi function's argument (fd._FD_XMAX) set to 60. For the second set, our script finds the mean squared velocity at each energy in bins of 0.005 meV, on up to eight randomly shifted k-meshes.", "BoltzTraP2 interpolated the bands from 207 k-points that symmetry leaves distinct, and misses further points near the edges by about 4 meV. The crystal's lattice planes lie up to 11.5 Å apart, so each k-point near a band edge was put on a line of 16 across the zone, at right angles to those planes. As a check, the sums were repeated with lines of half as many, and with a Fourier series that is smoother from one line to the next, each time with other random shifts. That changes the given tables of Seebeck coefficients and conductivities by 5% or less, with a coefficient's size taken as at least 86 μV/K and at most 500. Any that it changes by over 5%, or doesn't give, is null, as is an axis's coefficient wherever its conductivity is. So is any mass or power factor that rests on one, or itself changes by over 10%, or whose best doping isn't settled.", "A Seebeck coefficient is also null where the Fermi level would lie over 0.5 eV beyond the gap, which wasn't calculated."]}, "run_times": {"this_property": ["r²SCAN+SOC single point with band energies, 4 runs (30 atoms, 32 k-points): from 25 s (bands at 6 k-points) to 81 s (bands at 50 k-points) on 16 vCPUs (AMD EPYC), summing to 3.8 min.", "Gaussian-process model of a hybrid's correction to the bands, 3 runs: 1 to 2 s each on 4 vCPUs (AMD EPYC), summing to 5 s.", "HSE06+SOC single point with band energies, 5 runs (30 atoms, 18 k-points, bands at 6 k-points, light settings): 3.0 to 3.7 min each on 32 vCPUs (AMD EPYC), summing to 17 min.", "r²SCAN+SOC single point with band energies, 3 runs (30 atoms, 32 k-points, bands at 43 k-points): 70 s to 2.9 min each on 16 vCPUs (Intel Xeon), summing to 6.5 min.", "BoltzTraP2, band interpolation and Boltzmann transport, 3 runs (30 atoms, 40 bands): from 38 s to 52 s (both of those: 207 irreducible k-points) on 4 vCPUs (AMD EPYC), summing to 2.2 min.", "BoltzTraP2, band interpolation and search for valleys (30 atoms, 40 bands, 84 irreducible k-points): 3 s on 4 vCPUs (AMD EPYC).", "Together these used 12 vCPU-hours."]}}